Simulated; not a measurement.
{"step": "N2H4* → NH2NH* + H*", "face": "β-Mo₂N(001)", "about": "Part of a network of reactions for the thermal atomic layer deposition of Mo2N on itself. The slab was cut from the crystal at rev-vdW-DF2's lattice (a = 4.244, c = 7.987 Å), and is 10.3 Å thick, with its lowest 67% of atoms held and Mo and N outermost. In rev-vdW-DF2 it had the lowest surface energy of 12 endings with the film's own formula, of 8 low-index faces that aren't polar, each in its smallest cell. In rev-vdW-DF2's tests of this slab with Cl, CO and an adatom, a finer k-mesh than the energies' moved an energy of adsorption by up to 0.03 eV (1.3%), a wider cell (where the site was the same) by 0.01 eV (0.4%), and more held layers by 0.01 eV (0.6%), where the percentages are of those energies' mean size. In rev-vdW-DF2 3.5% of the bulk crystal's phonon modes are imaginary, down to 125i cm⁻¹, so it may distort, though this slab didn't. By that functional's static energies this ending would take up more N wherever the film is stable, so a lone fragment here binds to a face that would probably be partly covered. Vibrations are taken on a rigid slab, so by the reduced mass the stretch of a bond to one of its N, other than H's, can be a quarter or more too low. The film is taken to be this form of the crystal, though it may grow in another, or be amorphous.", "method": "Plane-wave PAW DFT in our DFT code. rev-vdW-DF2 made the structures and vibrations, from starts that learned potentials proposed, and r²SCAN+rVV10, optB88-vdW and RPBE are single points on those structures. optB88-vdW is close kin to rev-vdW-DF2, so their agreement shows little, and RPBE has no dispersion, so it binds large fragments too weakly. A star marks what is adsorbed. Each fragment is alone in its cell on a clean face, where a film that grows is crowded and rough. Energies are electronic, with no zero-point energy unless they say so. The slab is Mo72N36, with its lowest 72 atoms held, in a cell of 1.08 nm² by 27.5 Å, with a dipole correction. Its k-mesh is 2×2 shifted for structures and 3×3 shifted for energies, which are extrapolated from a Gaussian smearing of 0.2 eV. Each energy had a search for lower electronic states. rev-vdW-DF2's also tested for a magnet, and the other methods have spin only where it found one. Wavenumbers are with the slab held still, so by the reduced mass the stretch of a bond to one of its atoms is too low, by up to about half where that atom is much the lighter. Reactants and products are each at their lowest found, and apart, from runs that aren't among those timed here. Free molecules and solids were relaxed in rev-vdW-DF2 too, in cells and meshes of their own, and each method has one cutoff for them and the slab. Atoms count as bonded within 1.22 times the sum of their covalent radii plus 0.1 Å, and hollows of different stacking aren't told apart.", "search": "The learned potential PET-MAD began 18 scans and 40 guesses with the bonds half made, and refined the lowest, which it also tried at 24 other places. Another learned potential climbed from 32 copies of the lowest tops. DFT tried 2 of the lowest paths, and a lower one may exist. Moves between sites and conformers are taken to be faster than the step. One calculator jumped between all these structures, which is the likely cause of any warning on its trajectory's energy.", "known_errors": ["Against 15 barriers of small molecules on Ru, Rh, Ir and NiAl, derived from measurements (three are those of functionals that match molecular beams, one of them RPBE), the mean absolute error was 0.41 eV (46% of the mean size) in rev-vdW-DF2, 0.50 (55%) in r²SCAN+rVV10, 0.35 (39%) in optB88-vdW and 0.16 (18%) in RPBE. On average rev-vdW-DF2 put the 7 from the gas 0.56 eV (77%) too low, the 5 splittings on the surface 0.29 eV (31%) too low and the 3 recombinations 0.28 eV (22%) too high. In rev-vdW-DF2, 29 differences between them of over 0.2 eV (0.87 on average) were 58% off, and 86% had the right sign. So rev-vdW-DF2 missed our pass mark (0.2 eV and 25%, with differences under 50% off and 85% right in sign). RPBE met it. Trends between faces are barely tested. No measured case had a halogen, a precursor or a large ligand, or was on Mo or a silicide.", "A random 162 steps were searched again on PET-MAD alone, about three times as hard and from another seed. In rev-vdW-DF2 its top was over 0.1 eV lower (about 14% of a typical barrier) in 24, and that much higher in 11. Only 10 of the lower ones were converged saddles that lead to the products, and those were at most 0.5 eV lower.", "As a test of the program alone, VASP made r²SCAN+rVV10 single points on the same structures for 1099 steps of smaller fragments without spin. Its barriers differed from our DFT code's by a mean 0.004 eV (0.6% of their mean size), and by at most 0.03."], "outcome": "The top is a saddle that was converged on DFT's forces, with a negative curvature along its mode. DFT relaxations from its two sides gave the structures before and after it. Those could stop at 0.05 eV/Å, so either may be a shelf and no true minimum.", "top_above_the_reactants_eV": {"rev-vdW-DF2": 0.57, "r²SCAN+rVV10": 0.61, "optB88-vdW": 0.61, "RPBE": 0.67, "range": "0.10 eV, 16% of their mean size (0.04 eV without RPBE)"}, "top_above_the_free_molecule_eV": {"rev-vdW-DF2": -1.24, "r²SCAN+rVV10": -1.3, "optB88-vdW": -1.18, "RPBE": -0.17, "range": "1.13 eV, 116% of their mean size (0.12 eV without RPBE)", "signs": "agree"}, "reaction_energy_eV": {"rev-vdW-DF2": -0.65, "r²SCAN+rVV10": -0.67, "optB88-vdW": -0.63, "RPBE": -0.48, "range": "0.19 eV, 31% of their mean size (0.04 eV without RPBE)", "signs": "agree"}, "rates": {"about": "By transition-state theory, at kT/h over the highest in free energy of the top and the two sides, with no tunnelling, diffusion or count of equivalent paths. Where two fragments meet, a constant is per site, and is to be multiplied by both coverages. The adsorbate's atoms vibrate harmonically on a rigid slab, with imaginary modes and those under 50 cm⁻¹ raised to that, which understates the entropy of what is loosely bound.", "°C": [200, 300, 400], "forward": {"rev-vdW-DF2_zero_point_change_to_the_top_eV": -0.23, "rev-vdW-DF2_prefactor_over_the_top_at_300_°C_per_s": "5.7e+12", "log10_rate_constant_per_s": {"rev-vdW-DF2": [9.0, 9.7, 10.2], "r²SCAN+rVV10": [8.6, 9.4, 10.0], "optB88-vdW": [8.6, 9.4, 10.0], "RPBE": [8.0, 8.9, 9.5], "range": [1.0, 0.8, 0.7], "range_without_RPBE": [0.4, 0.3, 0.2]}}, "backward": {"rev-vdW-DF2_zero_point_change_to_the_top_eV": -0.03, "rev-vdW-DF2_prefactor_over_the_top_at_300_°C_per_s": "1.1e+13", "log10_rate_constant_per_s": {"rev-vdW-DF2": [0.2, 2.5, 4.1], "r²SCAN+rVV10": [-0.3, 2.1, 3.7], "optB88-vdW": [0.1, 2.4, 4.0], "RPBE": [1.1, 3.2, 4.7], "range": [1.4, 1.1, 1.0], "range_without_RPBE": [0.5, 0.4, 0.4]}}, "from_the_gas": {"about": "Of an ideal gas that is trapped at every collision, and then either leaves or takes this step, on 15 sites a nm².", "collisions_per_site_and_s_at_10_Pa": [14000.0, 13000.0, 12000.0], "log10_chance_per_collision": {"rev-vdW-DF2": [0.0, 0.0, 0.0], "r²SCAN+rVV10": [0.0, 0.0, 0.0], "optB88-vdW": [0.0, 0.0, 0.0], "RPBE": [-1.3, -1.7, -2.0], "range": [1.3, 1.7, 2.0], "range_without_RPBE": [0.0, 0.0, 0.0]}}}, "in_rev-vdW-DF2": {"apart": {"N2H4*": "N to 1 Mo (×2)", "H*": "H to 4 Mo", "NH2NH*": "N to 2 Mo; N to 1 Mo"}, "along_the_path": {"before": {"eV_against_the_top_on_the_structures_mesh": -0.58, "parting_N1–H2_Å": 1.04, "bonded": "N to 1 Mo (×2)"}, "top": {"eV_against_the_top_on_the_structures_mesh": 0.0, "parting_N1–H2_Å": 1.45, "bonded": "N to 1 Mo (×2); H to 1 Mo"}, "after": {"eV_against_the_top_on_the_structures_mesh": -0.79, "parting_N1–H2_Å": 2.55, "bonded": "N to 1 Mo (×2); H to 2 Mo"}}, "at_the_top": {"bonds_to_the_slab_Å": {"N1–Mo(s)": [2.19], "H2–Mo(s)": [2.13], "N4–Mo(s)": [2.26]}, "own_bonds_Å": {"N1–H3": 1.03, "N1–N4": 1.45, "N4–H5": 1.03, "N4–H6": 1.03}, "bader_charge_e": -0.39, "bader_charges_e": {"N1": -0.73, "H2": -0.03, "H3": 0.34, "N4": -0.72, "H5": 0.37, "H6": 0.38}, "work_function_eV": {"clean": 4.15, "with_it": 3.48}, "d_band_centre_of_the_bonded_atoms_when_clean_eV": -0.28, "largest_move_of_a_slab_atom_Å": 0.12, "wavenumbers_cm-1": "1289i 177 204 247 359 408 541 596 817 912 961 1054 1197 1298 1545 3278 3284 3363", "structure_Å": "N1 0.00 0.00 1.65; H2 1.23 -0.38 0.98; H3 0.17 0.45 2.56; N4 -0.53 -1.34 1.80; H5 0.10 -1.92 2.38; H6 -1.46 -1.30 2.23; Mo(s) -0.67 0.94 -0.22; Mo(s) 2.29 0.92 -0.34; Mo(s) -0.71 -2.01 -0.35"}}, "notes": ["No barrier was sought between the gas and its adsorbed state."], "run_times": ["a search for a fragment's poses with the learned potential PET-MAD (114 atoms): 225 s on 16 vCPUs (AMD EPYC).", "a search for a step's saddles with the learned potential PET-MAD (114 atoms): 849 s on 16 vCPUs (Intel Xeon).", "rev-vdW-DF2 search for a saddle and its ends in our DFT code, with the learned potential PET-MAD choosing the steps (114 atoms): 1,031 s on 16 vCPUs (AMD EPYC).", "rev-vdW-DF2 relaxation of a slab in our DFT code (108 atoms): 56 s on 16 vCPUs (AMD EPYC).", "rev-vdW-DF2 single point on a slab in our DFT code, with a search for lower electronic states, 3 runs (108 to 114 atoms): 31 to 1,487 s each on 16 vCPUs (AMD EPYC, Intel Xeon).", "r²SCAN+rVV10 single point on a slab in our DFT code, with a search for lower electronic states, 2 runs (108 to 114 atoms): 227 to 376 s each on 16 vCPUs (AMD EPYC, Intel Xeon).", "optB88-vdW single point on a slab in our DFT code, with a search for lower electronic states, 2 runs (108 to 114 atoms): 95 to 139 s each on 16 vCPUs (Intel Xeon).", "RPBE single point on a slab in our DFT code, with a search for lower electronic states, 2 runs (108 to 114 atoms): 91 to 122 s each on 16 vCPUs (Intel Xeon).", "searches for saddles and their ends with a learned potential, and not DFT (114 atoms): 16 s on one shared H100.", "rev-vdW-DF2 force constants of an adsorbate by finite differences in our DFT code (114 atoms): 2,625 s on 16 vCPUs (Intel Xeon)."]}